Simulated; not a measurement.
{"formula": "Fr2Ag2TiSe4", "space_group": "C222", "property": "band gap", "method": {"name": "HSE06, without phonons or spin–orbit coupling, but for the values that name the coupling", "program": "dft", "known_error": "In our tests on nine compounds of Cu with an early transition metal, HSE06 was usually too wide, by 0.3 eV on average, and in two such oxides of Ag it was within 0.25."}, "notes": ["HSE06's band edges were sought on its k-mesh, at points where the ground state's bands lie at or near their edges, and where its own levels pointed to a narrower gap. So a place that symmetry doesn't fix is usually taken from those bands, and is only rough.", "The change that spin–orbit coupling makes to the gap is from HSE06 made self-consistent with it.", "Coordinates of k are in the reciprocal axes of the conventional cell.", "The remaining notes are on the crystal's structure and ground state.", "Nearly all the compounds of Fr from which the hull is built are copies of like elements' compounds, so a missing competing phase is likelier than usual."], "values": {"band_gap_eV": 2.15, "gap_type": "indirect", "valence_top_at": "near k = (0.48, 0.03, 0.5)", "conduction_bottom_at": "zone-boundary point k = (0, 1, 0)", "least_direct_gap_eV": 2.7, "least_direct_gap_at": "zone-boundary point k = (0, 0, 0.5)", "band_gap_with_spin_orbit_eV": 2.13, "least_direct_gap_with_spin_orbit_eV": 2.7}, "structure": {"cell": {"a": 6.239, "b": 14.368, "c": 6.213}, "sites": [["Fr", "4k", 0.25, 0.25, 0.2725], ["Ag", "2a", 0, 0, 0], ["Ag", "2c", 0.5, 0, 0.5], ["Ti", "2b", 0, 0.5, 0], ["Se", "8l", 0.2219, 0.3993, 0.7801]], "relaxed_in": "r²SCAN+rVV10", "starting_structure": "a guess, made by putting other elements into another crystal's structure, with its cell estimated from like compounds, by learned potentials and a fit to DFT's volumes"}, "ground_state": {"method": "r²SCAN+rVV10", "program": "dft", "energy_above_hull_meV_per_atom": 0, "band_gap_eV": 1.6, "band_gap_with_spin_orbit_eV": 1.58, "magnetic_order": "none"}, "run_times": {"this_property": ["HSE06 single point with band energies (9 atoms, 36 k-points, bands at 7 k-points): 25 s on 32 vCPUs (Intel Xeon).", "HSE06 single point with band energies (9 atoms, 3×3×3 k-mesh, bands at 3 k-points): 37 s on 16 vCPUs (Intel Xeon).", "HSE06+SOC single point with band energies (9 atoms, 3×3×3 k-mesh, bands at 3 k-points): 15 min on 32 vCPUs (Intel Xeon).", "Together these used 8.2 vCPU-hours."]}}